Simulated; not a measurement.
{"formula": "CeTaV2O6", "space_group": "R3", "property": "refractive index and optical absorption", "method": {"name": "r²SCAN+U by independent particles, moved to HSE06's gap, without excitons, local fields, phonons or spin–orbit coupling", "program": "dft", "known_error": "We have no test on magnets, and in our tests on 54 other crystals with direct gaps over 1.2 eV, it missed the refractive index measured below the gap by 3% on average."}, "notes": ["In a magnet one shift for all transitions is crude, and those within an ion's own shell, which colour many such crystals, are missing. r²SCAN+U misplaces the f levels of Ce, so the transitions from or to them are unreliable.", "Spin–orbit coupling, which is left out, splits a partly filled f shell, and may change the gap and this spectrum markedly.", "The onsets share the error of HSE06's gap. In our tests on 44 magnetic insulators of 3d metals, HSE06 missed the measured gap, mostly an edge of absorption, by 0.7 eV on average, and was usually too wide.", "Coordinates of k are in the reciprocal axes of the conventional cell.", "The remaining notes are on the crystal's structure and ground state.", "In our tests on oxides, the gap in r²SCAN with a U missed measured ones by 0.5 eV on average, and was about as often too wide as too narrow.", "r²SCAN+U can choose the wrong magnetic order, or give one to a crystal that really has none."], "structure": {"cell": {"a": 5.426, "c": 14.6}, "sites": [["Ce", "3a", 0, 0, 0], ["Ta", "3a", 0, 0, 0.4832], ["V", "3a", 0, 0, 0.2825], ["V", "3a", 0, 0, 0.7876], ["O", "9b", 0.0053, 0.3455, 0.2076], ["O", "9b", 0.0457, 0.7485, 0.3855]], "relaxed_in": "r²SCAN+U (U = 1 eV on Ce and 1 eV on V)", "starting_structure": "a calculated one from the Alexandria database"}, "values": {"refractive_index_at_long_wavelengths": 2.2, "electronic_permittivity": 4.84, "refractive_index_at_589_nm": 2.31, "refractive_index_at_589_nm_by_polarisation": {"across c": 2.33, "along c": 2.26}, "birefringence_at_long_wavelengths": 0.06, "birefringence_at_589_nm": 0.073, "abbe_number": 12, "onset_of_direct_absorption_at_1_per_μm_eV": 2.9, "onset_above_band_gap_eV": 0.12, "onset_of_direct_absorption_at_10_per_μm_eV": 3.43, "direct_absorption_at_589_nm_per_μm": 0, "efficiency_of_an_ideal_solar_cell_0.5_μm_thick_by_direct_absorption_percent": 5.0}, "ground_state": {"method": "r²SCAN+U", "program": "dft", "energy_above_hull_meV_per_atom": 61, "magnetic_order": "ferrimagnetic"}, "notes_on_the_results": {"notes": ["Every transition is moved up by 1.25 eV, which makes the least direct gap 2.84 eV, as in HSE06. The band gap in HSE06 is 2.78 eV, and without a phonon or the flip of a spin nothing is absorbed between the two.", "The transition across r²SCAN+U's least direct gap, at a point near k = (0.53, −0.39, 1), is forbidden or nearly so: its Kane energy 2|p|²/m is under 0.01 eV. No transition at that point up to 3.0 eV higher has a mean Kane energy of 1 eV.", "Some polarisation reaches 1 per μm at 2.84 eV, and at 3.09 eV all of them do, a spread of 0.25 eV. By axis, it is first reached at 3.09 eV across c and 2.84 eV along c. In between, the strongest absorption falls back to 1.4 per μm, at 3.06 eV.", "Up to 10 eV, the mean ε₂, smoothed by 0.1 eV, has peaks of 5.1 at 3.7 eV, 1.7 at 5.4 eV and 6.2 at 8.5 eV.", "Sunlight (AM1.5G) offers 3.3 mA/cm² above the band gap of 2.78 eV, of which a film 500 nm thick on a mirror, with no reflection at its front, absorbs 2.2 by direct transitions. With only the radiative loss of a perfect absorber with that gap, a film's efficiency would be 5.0%."]}, "run_times": {"this_property": ["HSE06 single point with band energies (10 atoms, 4×4×4 k-mesh, bands at 2 k-points, spin-polarised): 1.8 min on 16 vCPUs (Intel Xeon).", "r²SCAN+U single point with independent-particle optics, 2 runs (10 atoms, 7×7×7 k-mesh, spin-polarised): 48 s (1 k-point for the optics, 42 empty bands) and 6.5 min (56 empty bands, k·p interpolation between the k-points) on 16 vCPUs (Intel Xeon).", "Together these used 2.4 vCPU-hours."]}}